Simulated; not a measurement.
{"formula": "BiTa3(PO4)6", "space_group": "R3", "property": "refractive index and optical absorption", "method": {"name": "r²SCAN by independent particles, moved to HSE06's gap, without excitons, local fields, phonons or spin–orbit coupling", "program": "dft", "known_error": "In our tests on 54 crystals with direct gaps over 1.2 eV, it missed the refractive index measured below the gap by 3% on average, while Abbe numbers were about a quarter too high, and absorption near the edge was often only half the measured."}, "notes": ["If p, d or f levels of Bi form a band edge, spin–orbit coupling mixes them, which can brighten a weak or forbidden transition, though not one that parity forbids.", "The onsets share the error of HSE06's gap. In our tests on 35 oxides of early transition metals to which it gave over 4 eV, HSE06's gap was always wider than the measured one, mostly an edge of absorption, by 1.0 eV on average.", "Coordinates of k are in the reciprocal axes of the conventional cell.", "The remaining notes are on the crystal's structure and ground state.", "With spin–orbit coupling a gap in r²SCAN is usually too narrow, so it needn't be nearer the real one than the gap without."], "caution": "Some of these results are doubtful; see the notes after them.", "structure": {"cell": {"a": 8.741, "c": 22.483}, "sites": [["Bi", "3a", 0, 0, 0.0001], ["Ta", "3a", 0, 0, 0.2223], ["Ta", "3a", 0, 0, 0.5051], ["Ta", "3a", 0, 0, 0.7221], ["P", "9b", 0.0451, 0.6669, 0.7816], ["P", "9b", 0.0772, 0.3852, 0.2802], ["O", "9b", 0.0201, 0.1874, 0.2745], ["O", "9b", 0.0241, 0.82, 0.4611], ["O", "9b", 0.0597, 0.8491, 0.77], ["O", "9b", 0.0676, 0.834, 0.0629], ["O", "9b", 0.1586, 0.4093, 0.6146], ["O", "9b", 0.158, 0.6873, 0.8374], ["O", "9b", 0.1905, 0.4702, 0.2248], ["O", "9b", 0.1951, 0.4597, 0.3361]], "relaxed_in": "r²SCAN", "starting_structure": "a guess, made by putting other elements into another crystal's structure, and relaxing or resizing it with learned potentials"}, "values": {"refractive_index_at_long_wavelengths": 1.75, "electronic_permittivity": 3.07, "refractive_index_at_589_nm": 1.79, "refractive_index_at_589_nm_by_polarisation": {"across c": 1.79, "along c": 1.78}, "birefringence_at_long_wavelengths": 0.009, "birefringence_at_589_nm": 0.01, "abbe_number": 31, "onset_of_direct_absorption_at_1_per_μm_eV": 4.61, "onset_above_band_gap_eV": 0.04, "onset_of_direct_absorption_at_10_per_μm_eV": 5.26, "direct_absorption_at_589_nm_per_μm": 0, "efficiency_of_an_ideal_solar_cell_0.5_μm_thick_by_direct_absorption_percent": 0.0}, "ground_state": {"method": "r²SCAN", "program": "dft", "energy_above_hull_meV_per_atom": 0, "magnetic_order": "none"}, "notes_on_the_results": {"notes": ["Every transition is moved up by 0.93 eV, which makes the least direct gap 4.56 eV, as in HSE06. That is also its band gap.", "The transition across r²SCAN's least direct gap, at the zone-boundary point k = (0, 0, 1.5), is weak: its Kane energy 2|p|²/m is 0.03 eV, as a mean over polarisations (0.00 across c and 0.09 along c). The first transition at that point whose mean Kane energy is 1 eV or more lies 1.40 eV higher.", "The polarisations' onsets lie close together: their spread, from where one reaches 1 per μm to where all do, is 0.02 eV.", "Up to 12 eV, the mean ε₂, smoothed, has peaks of 0.27 at 4.8 eV, 3.6 at 6.1 eV and 3.6 at 7.5 eV.", "Spin–orbit coupling, which is left out, narrows the least direct gap by 0.11 eV, and may move the onsets by as much.", "The remaining notes are on the crystal's structure and ground state.", "Without spin–orbit coupling, a wide gap in r²SCAN of an oxide of Bi is typically within about 10% of the measured edge of absorption."]}, "run_times": {"this_property": ["HSE06 single point with band energies (34 atoms, 16 k-points, bands at 2 k-points): 52 s on 16 vCPUs (AMD EPYC).", "r²SCAN single point with independent-particle optics, 2 runs (34 atoms, 50 k-points): 23 s (1 k-point for the optics, 75 empty bands) and 4.5 min (120 empty bands) on 16 vCPUs (AMD EPYC).", "Together these used 92 vCPU-minutes."]}}